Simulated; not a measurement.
{"step": "NbHCp2* → NbCp2* + H*", "abbreviations": {"Cp": "cyclopentadienyl, C5H5"}, "face": "NbSi₂(10-12)", "about": "Part of a network of reactions for the thermal atomic layer deposition of NbSi2 on itself. The slab was cut from the crystal at rev-vdW-DF2's lattice (a = 4.810, c = 6.607 Å), and is 7.6 Å thick, with its lowest 52% of atoms held and Si outermost. In rev-vdW-DF2 it had the lowest surface energy, by only 1 to 3%, of 24 endings of 6 low-index faces that aren't polar, each in its smallest cell, at chemical potentials midway between those of the film's equilibria with its two neighbouring solids. In rev-vdW-DF2's tests of this slab with Cl, CO and an adatom, a finer k-mesh than the energies' moved an energy of adsorption by up to 0.006 eV (0.5%), a wider cell (where the site was the same) by 0.01 eV (1.0%), and more held layers by 0.03 eV (2.5%), where the percentages are of those energies' mean size.", "method": "Plane-wave PAW DFT in our DFT code. rev-vdW-DF2 made the structures and vibrations, from starts that learned potentials proposed, and r²SCAN+rVV10, optB88-vdW and RPBE are single points on those structures. optB88-vdW is close kin to rev-vdW-DF2, so their agreement shows little, and RPBE has no dispersion, so it binds large fragments too weakly. A star marks what is adsorbed. Each fragment is alone in its cell on a clean face, where a film that grows is crowded and rough. Energies are electronic, with no zero-point energy unless they say so. The slab is Nb36Si80, with its lowest 60 atoms held, in a cell of 2.05 nm² by 25 Å, with a dipole correction. Its k-mesh is 2×2 shifted for structures and 2×2 shifted for energies, which are extrapolated from a Gaussian smearing of 0.2 eV. Each energy had a search for lower electronic states. rev-vdW-DF2's also tested for a magnet, and the other methods have spin only where it found one. Wavenumbers are with the slab held still, so by the reduced mass the stretch of a bond to one of its atoms is too low, by up to about half where that atom is much the lighter. Reactants and products are each at their lowest found, and apart, from runs that aren't among those timed here. Atoms count as bonded within 1.22 times the sum of their covalent radii plus 0.1 Å, and hollows of different stacking aren't told apart.", "search": "The learned potential PET-MAD began 18 scans and 40 guesses with the bonds half made, and refined the lowest, which it also tried at 24 other places. Another learned potential climbed from 32 copies of the lowest tops. A second search began from a low pose of NbHCp2* that DFT had relaxed, and DFT also tried pulling that apart. DFT tried 3 of the lowest paths, and a lower one may exist. Moves between sites and conformers are taken to be faster than the step. One calculator jumped between all these structures, which is the likely cause of any warning on its trajectory's energy.", "known_errors": ["Against 15 barriers of small molecules on Ru, Rh, Ir and NiAl, derived from measurements (three are those of functionals that match molecular beams, one of them RPBE), the mean absolute error was 0.41 eV (46% of the mean size) in rev-vdW-DF2, 0.50 (55%) in r²SCAN+rVV10, 0.35 (39%) in optB88-vdW and 0.16 (18%) in RPBE. On average rev-vdW-DF2 put the 7 from the gas 0.56 eV (77%) too low, the 5 splittings on the surface 0.29 eV (31%) too low and the 3 recombinations 0.28 eV (22%) too high. In rev-vdW-DF2, 29 differences between them of over 0.2 eV (0.87 on average) were 58% off, and 86% had the right sign. So rev-vdW-DF2 missed our pass mark (0.2 eV and 25%, with differences under 50% off and 85% right in sign). RPBE met it. Trends between faces are barely tested. No measured case had a halogen, a precursor or a large ligand, or was on Mo or a silicide.", "In all 26 whole reactions that were checked against tabulated enthalpies (of metal halides, carbonyls and RuO₄), all four methods put the way from the gaseous precursor to the film too far uphill, by a mean 1.6 to 1.9 eV a molecule (47% to 57% of the mean size). Their spread doesn't show this error, and how it's shared among the steps is unknown.", "A random 162 steps were searched again on PET-MAD alone, about three times as hard and from another seed. In rev-vdW-DF2 its top was over 0.1 eV lower (about 14% of a typical barrier) in 24, and that much higher in 11. Only 10 of the lower ones were converged saddles that lead to the products, and those were at most 0.5 eV lower.", "As a test of the program alone, VASP made r²SCAN+rVV10 single points on the same structures for 1099 steps of smaller fragments without spin. Its barriers differed from our DFT code's by a mean 0.004 eV (0.6% of their mean size), and by at most 0.03."], "outcome": "The top is a saddle that was converged on DFT's forces, with a negative curvature along its mode. DFT relaxations from its two sides gave the structures before and after it. Those could stop at 0.05 eV/Å, so either may be a shelf and no true minimum.", "top_above_the_reactants_eV": {"rev-vdW-DF2": 0.9, "r²SCAN+rVV10": 0.88, "optB88-vdW": 0.92, "RPBE": 1.11, "range": "0.23 eV, 24% of their mean size (0.04 eV without RPBE)"}, "reaction_energy_eV": {"rev-vdW-DF2": -0.01, "r²SCAN+rVV10": -0.23, "optB88-vdW": 0.14, "RPBE": 0.28, "range": "0.51 eV, 309% of their mean size (0.37 eV without RPBE)", "signs": "differ"}, "rates": {"about": "By transition-state theory, at kT/h over the highest in free energy of the top and the two sides, with no tunnelling, diffusion or count of equivalent paths. Where two fragments meet, a constant is per site, and is to be multiplied by both coverages. The adsorbate's atoms vibrate harmonically on a rigid slab, with imaginary modes and those under 50 cm⁻¹ raised to that, which understates the entropy of what is loosely bound.", "°C": [200, 300, 400], "forward": {"rev-vdW-DF2_zero_point_change_to_the_top_eV": -0.08, "rev-vdW-DF2_prefactor_over_the_top_at_300_°C_per_s": "7.7e+12", "log10_rate_constant_per_s": {"rev-vdW-DF2": [4.1, 5.7, 6.8], "r²SCAN+rVV10": [4.3, 5.9, 7.0], "optB88-vdW": [3.9, 5.5, 6.7], "RPBE": [1.8, 3.8, 5.2], "range": [2.5, 2.1, 1.8], "range_without_RPBE": [0.4, 0.4, 0.3]}}, "backward": {"rev-vdW-DF2_zero_point_change_to_the_top_eV": 0.0, "rev-vdW-DF2_prefactor_over_the_top_at_300_°C_per_s": "1.5e+13", "log10_rate_constant_per_s": {"rev-vdW-DF2": [3.5, 5.2, 6.4], "r²SCAN+rVV10": [1.2, 3.3, 4.8], "optB88-vdW": [4.7, 6.2, 7.3], "RPBE": [4.2, 5.8, 6.9], "range": [3.5, 2.9, 2.5], "range_without_RPBE": [3.5, 2.9, 2.5]}}}, "in_rev-vdW-DF2": {"apart": {"NbHCp2*": "Nb to 1 Nb and 1 Si; H to 1 Nb", "NbCp2*": "Nb to 2 Nb and 4 Si; C to 1 Si; C to 1 Nb and 1 Si; C to 1 Nb", "H*": "H to 1 Nb and 1 Si"}, "along_the_path": {"before": {"eV_against_the_top_on_the_structures_mesh": -0.45, "parting_Nb1–H22_Å": 1.82, "bonded": "Nb to 1 Nb and 2 Si; C to 1 Nb; H to 1 Nb; H to 1 Si"}, "top": {"eV_against_the_top_on_the_structures_mesh": 0.0, "parting_Nb1–H22_Å": 2.29, "bonded": "Nb to 1 Nb and 2 Si; C to 1 Nb; H to 1 Nb; H to 1 Si"}, "after": {"eV_against_the_top_on_the_structures_mesh": -0.33, "parting_Nb1–H22_Å": 3.34, "bonded": "Nb to 1 Nb and 2 Si; C to 1 Nb; H to 1 Nb; H to 1 Nb and 1 Si"}}, "at_the_top": {"bonds_to_the_slab_Å": {"Nb1–Si(s)": [2.67, 2.9], "Nb1–Nb(s)": [3.44], "C2–Nb(s)": [2.54], "H3–Nb(s)": [2.09], "H22–Si(s)": [1.59]}, "own_bonds_Å": {"Nb1–C2": 2.33, "Nb1–C4": 2.39, "C2–C4": 1.45, "Nb1–C6": 2.42, "C4–C6": 1.41, "Nb1–C8": 2.41, "C6–C8": 1.43, "Nb1–C10": 2.39, "C2–C10": 1.45, "C8–C10": 1.41, "Nb1–C12": 2.4, "Nb1–C14": 2.39, "C12–C14": 1.43, "Nb1–C16": 2.47, "C14–C16": 1.43, "Nb1–C18": 2.5, "C16–C18": 1.41, "Nb1–C20": 2.42, "C12–C20": 1.43, "C18–C20": 1.42}, "bader_charge_e": -0.21, "bader_charges_e": {"Nb1": 1.37, "C2": -0.31, "C4": -0.14, "C6": -0.11, "C8": -0.12, "C10": -0.14, "C12": -0.12, "C14": -0.15, "C16": -0.15, "C18": -0.12, "C20": -0.15}, "work_function_eV": {"clean": 4.98, "with_it": 3.97}, "d_band_centre_of_the_bonded_atoms_when_clean_eV": 0.61, "largest_move_of_a_slab_atom_Å": 1.09, "wavenumbers_cm-1": "596i 55 59 79 81 105 116 137 151 204 282 299 306 340 348 358 539 572 582 586 599 744 775 785 788 794 809 814 826 839 851 859 893 907 908 961 992 999 1036 1040 1051 1055 1086 1112 1149 1202 1236 1295 1348 1360 1382 1389 1409 1414 1421 1703 2597 3051 3121 3124 3129 3138 3142 3145 3148 3162", "structure_Å": "Nb1 0.00 0.00 1.97; C2 -1.75 -1.38 1.31; H3 -2.19 -1.94 0.43; C4 -1.06 -2.11 2.36; H5 -0.56 -3.06 2.24; C6 -1.22 -1.37 3.55; H7 -0.79 -1.62 4.51; C8 -2.02 -0.22 3.27; H9 -2.32 0.55 3.98; C10 -2.38 -0.23 1.90; H11 -3.03 0.47 1.39; C12 0.40 1.10 4.06; H13 -0.29 0.98 4.89; C14 0.33 2.11 3.05; H15 -0.41 2.90 2.97; C16 1.49 1.96 2.23; H17 1.79 2.65 1.45; C18 2.23 0.86 2.71; H19 3.18 0.51 2.30; C20 1.54 0.29 3.82; H21 1.88 -0.56 4.41; H22 1.94 -0.82 1.06; Nb(s) -1.05 -1.11 -1.12; Si(s) -0.30 1.39 -0.29; Si(s) 1.21 -1.68 -0.06"}}, "notes": ["Whatever has over nine atoms other than H is in a wider cell than the rest. Each energy is taken against its own cell's clean slab."], "doubts": ["Some of these results are doubtful; see the notes after them."], "notes_on_the_results": {"doubts": ["NbCp2* has a ring that lies on the slab, and holds its Nb by only one carbon, so it's well on the way to splitting.", "The top moves an atom of the slab by 1.09 Å, so it doesn't simply lie on the face as that was cut."]}, "run_times": ["a search for a fragment's poses with the learned potential PET-MAD (138 atoms): 1,443 s on 16 vCPUs (Intel Xeon).", "a search for a step's saddles with the learned potential PET-MAD, 2 runs (138 atoms): 2,171 to 2,833 s each on 16 vCPUs (Intel Xeon).", "rev-vdW-DF2 search for a saddle and its ends in our DFT code, with the learned potential PET-MAD choosing the steps, 4 runs (138 atoms): 938 to 4,767 s each on 16 vCPUs (AMD EPYC, Intel Xeon).", "rev-vdW-DF2 relaxation of a slab in our DFT code (116 atoms): 73 s on 16 vCPUs (AMD EPYC).", "rev-vdW-DF2 single point on a slab in our DFT code, with a search for lower electronic states, 3 runs (116 to 138 atoms): 48 to 771 s each on 16 vCPUs (AMD EPYC, Intel Xeon).", "r²SCAN+rVV10 single point on a slab in our DFT code, with a search for lower electronic states, 2 runs (116 to 138 atoms): 156 to 388 s each on 16 vCPUs (AMD EPYC, Intel Xeon).", "optB88-vdW single point on a slab in our DFT code, with a search for lower electronic states, 2 runs (116 to 138 atoms): 54 to 246 s each on 16 vCPUs (AMD EPYC, Intel Xeon).", "RPBE single point on a slab in our DFT code, with a search for lower electronic states, 2 runs (116 to 138 atoms): 42 to 64 s each on 16 vCPUs (AMD EPYC, Intel Xeon).", "searches for saddles and their ends with a learned potential, and not DFT (138 atoms): 21 s on one shared H100.", "rev-vdW-DF2 force constants of an adsorbate by finite differences in our DFT code, 4 runs (138 atoms): 720 to 2,202 s each on 16 vCPUs (AMD EPYC, Intel Xeon)."]}